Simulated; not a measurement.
{"formula": "V2O5", "space_group": "C2/m", "property": "lattice thermal conductivity", "of": {"temperature_K": 600}, "method": {"name": "the phonons' Boltzmann equation with three-phonon, four-phonon and isotope scattering, and wave-like tunnelling between branches, on forces from r²SCAN+rVV10", "program": "The DFT code, phono3py 4.13 and FourPhonon 1.3, with our own scripts for the force constants", "known_error": "In our test of r²SCAN near 300 K on 7 crystals with such strongly damped phonons, it was typically a factor of 1.4 from the measured value, and mostly too low."}, "notes": ["The conductivity is a mean over directions, for the perfect lattice as it is at 0 K, whether or not that survives to this temperature.", "The force constants were fitted to the forces in 206 randomly displaced supercells, with Born charges found by perturbation theory with r²SCAN.", "The strongest bonds set the cubic forces' share, which says little of a loosely held atom.", "The carriers' medians are weighted by the heat that each mode carries, and that of the free path needn't be the product of the other two. These medians follow whichever modes still carry the heat, so more scattering can raise them.", "The carriers' speed along a direction is only its part that way, and the figures that name no direction are of the mean.", "Branches are counted from the lowest at each wavevector.", "The phonons' mesh has 1,650 wavevectors, and a listed mode's share of the heat is that of all its equivalent wavevectors together. The modes nearest Γ also stand for the longer waves that the mesh misses, so their shares, and those of the lowest frequencies, depend on the mesh. The four-phonon rates are sampled at random, so the lifetime and share of a mode that is scattered mostly that way can be far off.", "Tunnelling between branches is in the conductivity, and is left out of the shares of the heat and of the medians. Tunnelling isn't calculated again for any figure in grains, with one isotope or without four-phonon scattering.", "The grains' walls are taken to scatter every phonon.", "Wavevectors q are in the reciprocal axes of the conventional cell.", "The remaining notes are on the crystal's structure and ground state.", "The gap in r²SCAN+rVV10 is typically 20 to 30% too narrow, by our tests."], "caution": "Some of these results are doubtful; see the notes after them.", "values": {"conductivity_W_per_m_K": 3.9, "conductivity_by_axis_W_per_m_K": {"a": 3.7, "b": 5.8, "c": 2.2}, "isotopically_pure_conductivity_W_per_m_K": 3.9, "conductivity_in_100_nm_grains_W_per_m_K": 3.3, "lattice_thermal_diffusivity_mm2_per_s": 1.3, "isochoric_heat_capacity_MJ_per_m3_K": 3.0, "heat_carriers": {"median_free_path_nm": 7.5, "median_speed_km_per_s": 3.5, "median_lifetime_ps": 2.3, "percent_of_heat_capacity_that_carries_half_the_heat": 1.6}, "heat_carriers_along_the_best_direction": {"median_speed_km_per_s": 3.2, "median_lifetime_ps": 2.1, "percent_of_heat_capacity_that_carries_half_the_heat": 1.1}, "heat_carriers_along_the_worst_direction": {"median_speed_km_per_s": 2.0, "median_lifetime_ps": 1.1, "percent_of_heat_capacity_that_carries_half_the_heat": 1.9}, "frequency_below_which_heat_is_carried_cm-1": {"50%": 87, "90%": 583}, "percent_of_heat_by_frequency_cm-1": {"0 to 100": 56, "100 to 200": 17, "200 to 300": 4, "300 to 400": 8, "400 to 500": 3, "500 to 600": 3, "600 to 700": 2, "700 to 800": 3, "over 800": 4}, "percent_of_heat_by_branch": {"1": 15, "2": 27, "3": 26, "4": 2, "5": 3, "6": 2, "7 to 21": 25}, "modes_that_carry_the_most_heat": [{"branch": 2, "at": "q = (1/5, 0, 0)", "equivalent_wavevectors": 2, "frequency_cm-1": 21, "speed_km_per_s": 3.5, "lifetime_ps": 89, "percent_of_heat": 3.0}, {"branch": 2, "at": "q = (0, 1/15, 0)", "equivalent_wavevectors": 2, "frequency_cm-1": 25, "speed_km_per_s": 4.1, "lifetime_ps": 52, "percent_of_heat": 2.8}, {"branch": 3, "at": "q = (1/5, 1/15, 0)", "equivalent_wavevectors": 4, "frequency_cm-1": 69, "speed_km_per_s": 7.5, "lifetime_ps": 8.8, "percent_of_heat": 2.6}, {"branch": 3, "at": "q = (0, 1/15, 0)", "equivalent_wavevectors": 2, "frequency_cm-1": 55, "speed_km_per_s": 8.4, "lifetime_ps": 11, "percent_of_heat": 2.4}, {"branch": 3, "at": "q = (0, 1/15, 1/11)", "equivalent_wavevectors": 4, "frequency_cm-1": 62, "speed_km_per_s": 7.6, "lifetime_ps": 6.9, "percent_of_heat": 2.3}, {"branch": 3, "at": "q = (1/5, 0, 0)", "equivalent_wavevectors": 2, "frequency_cm-1": 45, "speed_km_per_s": 7.5, "lifetime_ps": 13, "percent_of_heat": 2.1}, {"branch": 3, "at": "q = (1/5, 1/15, 1/11)", "equivalent_wavevectors": 4, "frequency_cm-1": 75, "speed_km_per_s": 6.9, "lifetime_ps": 5.7, "percent_of_heat": 1.4}, {"branch": 2, "at": "q = (0, 1/15, 1/11)", "equivalent_wavevectors": 4, "frequency_cm-1": 36, "speed_km_per_s": 3.9, "lifetime_ps": 14, "percent_of_heat": 1.3}], "heat_capacity_weighted_anharmonic_linewidth_percent_of_frequency": 5.7, "cubic_forces_at_classical_thermal_displacements_percent_of_harmonic": 22, "four_phonon_percent_of_heat_carrying_phonons_scattering": 19, "tunnelling_percent_of_conductivity": 14}, "structure": {"cell": {"a": 11.509, "b": 3.539, "c": 4.241, "beta": 90.38}, "sites": [["V", "4i", 0.1483, 0, 0.1091], ["O", "2a", 0, 0, 0], ["O", "4i", 0.1467, 0, 0.4811], ["O", "4i", 0.3186, 0, 0.9988]], "relaxed_in": "r²SCAN+rVV10", "starting_structure": "a calculated one from the Materials Project"}, "ground_state": {"method": "r²SCAN+rVV10", "program": "dft", "energy_above_hull_meV_per_atom": 15, "magnetic_order": "none"}, "notes_on_the_results": {"notes": ["The conductivity would be 28% higher without four-phonon scattering, and 1% lower in the relaxation-time approximation.", "Our own correction for the longest sound waves, which phono3py's mesh samples poorly, gives 9% of the conductivity.", "At 600 K its phonons are strongly damped. Heat then also shifts their frequencies, which is left out, and can change the value by a third or more.", "A separate calculation of its harmonic spectrum, by frozen waves, found no imaginary mode at its own wavevectors.", "The remaining notes are on the crystal's structure and ground state.", "The crystal's relaxation began in space group P-1 with 14 atoms in the primitive cell, and ended within 0.03 Å of the higher symmetry of space group C2/m.", "The crystal lies 15 meV per atom above another structure of this formula, one from our own calculations in space group P4/n."]}, "run_times": {"this_property": ["Drawing of randomly displaced supercells: 2 s on 4 vCPUs (AMD EPYC).", "r²SCAN+rVV10 single point, 124 runs: from 8 s (21 atoms, 18 k-points) to 23 s (28 atoms, 18 k-points) on 4 vCPUs (AMD EPYC), summing to 28 min.", "r²SCAN+rVV10 single point, 86 runs: from 4 s (28 atoms, 20 k-points) to 16 s (35 atoms, 48 k-points) on 16 vCPUs (AMD EPYC), summing to 11 min.", "r²SCAN DFPT permittivity and Born charges with their ground state (7 atoms, 200 k-points, further k-points of its own for the field's response): 8 s on 16 vCPUs (AMD EPYC).", "phono3py and FourPhonon, phonon Boltzmann transport with three-phonon scattering and randomly sampled four-phonon processes, after a fit of force constants to given forces (7 atoms, 1,650 three-phonon q-points): 6.3 min on 16 vCPUs (AMD EPYC).", "Together these used 6.5 vCPU-hours."]}}